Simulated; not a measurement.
{"formula": "LaY2P3", "space_group": "Immm", "property": "relaxed structure and formation energy", "method": {"name": "r²SCAN", "program": "dft", "known_error": "On compounds other than oxides and halides in our tests, it missed measured formation enthalpies by 0.06 eV per atom and volumes by 1.6% on average. Its competing phases and elements may have used any of our builds. Put on one zero, their energies agreed within 0.13 meV per atom in nine of ten, but about one magnetic run in fifty ended in another state."}, "notes": ["A learned potential took the relaxation's first steps, and DFT finished it. No distortion of lower symmetry was looked for, except any that an order of spins or orbitals brings, so the crystal may be unstable against one.", "The hull is built from a list of measured and predicted phases of these elements, in the same method. Most of those were relaxed by a learned potential and then loosely by DFT, which in a few left the potential's cell as it was.", "In our tests the cohesive energies of 22 transition metals missed by 0.4 eV per atom on average, and a compound carries its elements' errors in proportion.", "The states at the Fermi level are averaged over about 0.1 eV.", "A label such as P1 counts that element's sites, in the structure's order.", "Our list of phases has no other structure of this formula, so none was compared."], "structure": {"cell": {"a": 4.106, "b": 5.834, "c": 12.337}, "sites": [["La", "2a", 0, 0, 0], ["Y", "4i", 0, 0, 0.3339], ["P", "2d", 0.5, 0, 0.5], ["P", "4j", 0.5, 0, 0.1743]], "relaxed_in": "r²SCAN", "before_relaxation": {"source": "a calculated one from the Alexandria database", "space_group": "Immm", "cell": {"a": 4.102, "b": 5.816, "c": 12.303}, "sites": [["La", "2a", 0, 0, 0], ["Y", "4i", 0, 0, 0.3339], ["P", "2d", 0.5, 0, 0.5], ["P", "4j", 0.5, 0, 0.1737]]}}, "values": {"formation_energy_eV_per_atom": -1.828, "energy_above_hull_meV_per_atom": 27, "cohesive_energy_eV_per_atom": 5.55, "band_gap_eV": 0.0, "states_at_fermi_level_per_eV_per_atom": 0.06, "unenhanced_sommerfeld_coefficient_mJ_per_K2_per_mol_of_atoms": 0.13, "density_g_per_cm3": 4.6, "volume_Å3_per_atom": 24.62, "magnetic_order": "none", "dimensions_of_bonding": 3, "is_polar": false, "nearest_neighbours_Å": {"Y–P": 2.84, "La–P": 2.92}, "neighbours": {"La": "6 P (2 at 2.92 and 4 at 2.97 Å) [LaP₆ octahedron]", "Y": "6 P (2 at 2.84, 2 at 2.90 and 2 at 2.92 Å) [YP₆ octahedron]", "P1": "4 Y at 2.90 Å and 2 La at 2.92 Å", "P2": "4 Y (2 at 2.84 and 2 at 2.92 Å) and 2 La at 2.97 Å"}, "lowest_mixture_of_other_formulas": [{"formula": "YP", "space_group": "Fm-3m", "share_of_atoms": 0.667, "formation_energy_eV_per_atom": -1.872, "structure_is_from": "the Materials Project"}, {"formula": "LaP", "space_group": "Fm-3m", "share_of_atoms": 0.333, "formation_energy_eV_per_atom": -1.823, "structure_is_from": "the Materials Project"}], "energy_above_that_mixture_meV_per_atom": 27}, "notes_on_the_results": {"notes": ["Through its 6 P, La shares edges with 2 La and 10 Y, and corners with 2 La (La–P–La 180°) and 4 Y. Through its 6 P, Y shares edges with 5 La and 7 Y, and corners with 2 La and 4 Y (Y–P–Y 176 to 180°).", "The formation energy is relative to double hcp La, hcp Y (ferromagnetic in r²SCAN, unlike the real metal; the moments lower that metal by about 40 meV per Y atom) and black P (measured enthalpies usually start from red P or else from white P, which lies higher).", "No lower state came from starting with parallel spins.", "It has no gap, as the valence and conduction bands overlap, by at least 0.25 eV."]}, "run_times": {"relaxation_and_ground_state": ["The learned potential PET-MAD, first guess at the structure, which DFT may not use (6 atoms): 13 s on 4 vCPUs (Intel Xeon).", "r²SCAN single point, 5 runs (6 atoms): from 10 s (240 k-points, light settings) to 19 s (576 k-points) on 4 vCPUs (Intel Xeon), summing to 70 s.", "r²SCAN relaxation (6 atoms, 243 k-points, 5 steps): 24 s on 4 vCPUs (Intel Xeon).", "r²SCAN single point with band energies, 2 runs (6 atoms, 320 k-points): 10 s (bands at 249 k-points) and 18 s (bands at 766 k-points) on 16 vCPUs (Intel Xeon).", "r²SCAN single point with band energies (6 atoms, 320 k-points, bands at 23 k-points): 15 s on 4 vCPUs (Intel Xeon).", "Together these used 16 vCPU-minutes."]}}